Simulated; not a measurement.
{"formula": "TmNiAl", "space_group": "P-62m", "property": "orbital make-up of the electronic states", "method": {"name": "r²SCAN, with Löwdin's projections of the states", "program": "our DFT code", "known_error": "In our tests on 61 crystals, our DFT code and VASP agreed within 0.05 eV on a centre and 1 point on a share nine times in ten, but another choice of orbitals often changes a share by 10 to 60% of itself, and typically moves a centre by 0.1 eV, or by 0.3 for an early metal's d and 0.7 for a metal's p."}, "notes": ["Our DFT code projects the states on free atoms' orbitals, made orthogonal by Löwdin's method, and our own script averages over energy, so counts and shares are approximate.", "A shell's centre is the mean energy of the middle 80% of its filled states, over all its element's atoms, and its marks are the means around their 10% and 90% points. Its count includes its share of the bonds, so a formally empty shell has one too.", "Energies are from the Fermi level, and states are counted down to −12 eV, or −17 for Tm 5d and Al 3p. A shell may have gaps between its marks, so its centre is a mean and needn't be a level. Weight in a distant band can pull a mark far out, and the centre too.", "Densities of states are of both spins, and are converged to about 5%, except beside narrow peaks and in dips. Those at the Fermi level are averaged over about 0.1 eV, so beside a steep edge they take in its tail.", "The rest of the states lies in shells that aren't named, such as most elements' outer s, or in no orbital, as between the atoms. Most metals' empty p shells aren't projected on, so their neighbours' counts and shares take in part of that weight.", "The d shell of Tm is wide enough to take in part of the neighbours' states, so its weight in the filled states and at the Fermi level can be too high.", "The remaining notes are on the crystal's structure and ground state.", "A real form can lie above another if it is made at high pressure or temperature. DFT can also misrank two forms, as r²SCAN puts rutile above anatase, and hcp Co above bcc.", "Tm is calculated as trivalent, with its 4f electrons held in the core, so their moment and levels are left out. Its PAW file is pslibrary's, regenerated with an added f projector that was set by agreement with VASP."], "caution": "The crystal's structure or ground state is in some doubt; see the notes after the results.", "structure": {"cell": {"a": 6.908, "c": 3.761}, "sites": [["Tm", "3f", 0.4171, 0, 0], ["Ni", "1a", 0, 0, 0], ["Ni", "2d", "1/3", "2/3", 0.5], ["Al", "3g", 0.7627, 0, 0.5]], "relaxed_in": "r²SCAN", "starting_structure": "a calculated one from the Materials Project"}, "values": {"filled_shells": {"Tm 5d": {"electrons_per_atom": 2.2, "centre_eV": -2.34, "lower_mark_eV": -5.1, "upper_mark_eV": -0.3}, "Ni 3d": {"electrons_per_atom": 8.9, "centre_eV": -2.0, "lower_mark_eV": -2.9, "upper_mark_eV": -1.2}, "Al 3p": {"electrons_per_atom": 2.3, "centre_eV": -2.8, "lower_mark_eV": -6.0, "upper_mark_eV": -0.4}}, "states_at_the_fermi_level_per_eV_per_atom": 0.7, "mean_states_per_eV_per_atom_in_ranges_from_the_fermi_level": {"−1.5 to 0 eV": 0.66, "−0.3 to 0 eV": 0.7, "0 to 0.3 eV": 0.67, "0 to 1.5 eV": 0.46}, "shares_at_the_fermi_level_percent": {"Tm 5d": 36, "Al 3p": 29, "Ni 3d": 22, "the rest": 12}, "states_at_the_fermi_level_per_eV_per_atom_of_its_element": {"Tm 5d": 0.77, "Ni 3d": 0.47, "Al 3p": 0.61}}, "ground_state": {"method": "r²SCAN", "program": "our DFT code", "energy_above_hull_meV_per_atom": 9, "magnetic_order_without_4f_moments": "none"}, "notes_on_the_results": {"notes": ["Within 1.5 eV of the Fermi level the density of states, per eV and atom and averaged over about 0.1 eV, is highest (1.25) at the lower end of that range. Within 1.5 eV of the Fermi level it is lowest (0.28) at +1.00 eV.", "The remaining notes are on the crystal's structure and ground state.", "The crystal lies 9 meV per atom above another structure of this formula, one built by analogy with a form of TmNiGa, in space group Pnma."]}, "run_times": {"this_property": ["Our DFT code, r²SCAN single point with density of states (9 atoms, 360 k-points, 2,178-point k-mesh for the density of states): 24 s on 16 vCPUs (AMD EPYC)."]}}